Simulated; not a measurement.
{"formula": "Ti2CoIr", "space_group": "Fm-3m", "property": "magnetic moments under pressure", "method": {"name": "r²SCAN, from cells of slightly less and more volume with the shape and atoms relaxed, at 0 K", "program": "dft", "known_error": "In our tests of r²SCAN on three strongly magnetic metals, the net moment's fall with pressure was within 12% of the measured one in two of them, but three times too small in YFe₂, and in 29 crystals whose d ln m/d ln V was 1 or more, another meta-GGA found no magnetic order in half, and typically differed by a factor of two in the rest."}, "notes": ["The values leave out spin–orbit coupling.", "The remaining notes are on the crystal's structure and ground state.", "r²SCAN can give a metal moments that are too large, or that the real one lacks, and can choose the wrong order."], "structure": {"cell": {"a": 6.107}, "sites": [["Ti", "8c", 0.25, 0.25, 0.25], ["Co", "4a", 0, 0, 0], ["Ir", "4b", 0.5, 0.5, 0.5]], "relaxed_in": "r²SCAN", "starting_structure": "a calculated one from the Materials Project"}, "values": {"log_moment_slope_with_log_volume": 0.74, "hydrostatic_bulk_modulus_GPa": 201}, "ground_state": {"method": "r²SCAN", "program": "dft", "energy_above_hull_meV_per_atom": 0, "magnetic_order": "ferromagnetic"}, "notes_on_the_results": {"notes": ["With 2% less and more volume (steps of 0.02 in ln V), and the shape and atoms relaxed, in the same magnetic order, the pressure changes by +4.20 and −3.86 GPa, which is a bulk modulus of 201 GPa.", "The integral of the spin density's size, which is 0.52 μB per atom, changes by −1.50% when squeezed and by +1.47% when stretched, so d ln m/d ln V is 0.74. The net moment changes by −0.018 and +0.016 μB per formula unit."]}, "run_times": {"this_property": ["r²SCAN relaxation in a fixed cell, 3 runs (4 atoms, 16×16×16 k-mesh, spin-polarised, 1 step): 7 to 10 s each on 16 vCPUs (AMD EPYC), summing to 25 s."]}}